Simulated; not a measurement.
{"series": "Mg in place of an atom near conductors' faces", "what_changes": "the face and the site", "about": "These values are gathered from the members' own records, and the series may have further members that aren't given here. A pair of members is compared in the methods that have both. The methods disagree on it if two put it in opposite orders, each by more than any stated margin, and it's otherwise too close to tell if one is within that margin. Signs are counted likewise. A percentage is null where the mean size is within the margin. Agreement between methods doesn't show that they're right.", "quantities": [{"quantity": "the formation energy at the inner site, in eV", "methods_and_checks": ["Plane-wave PAW DFT in VASP 6.6.1, with its usual datasets at 450 eV. rev-vdW-DF2 made the structures, from the proposals of the learned potential PET-MAD. RPBE, BEEF-vdW and r²SCAN+rVV10 are single points on those, with all lengths scaled to each one's own lattice. The face is an ideal one, in a small cell with no other defect, and energies are electronic unless they say otherwise. The outer site is that element's outermost, and the inner one the deepest that was calculated on the same sublattice, each with its depth under the face's outermost atoms. B, C, N, O, P, S, the halogens, Ga, As, In and Sb are counted from their hydrides less H2, H from H2, Mn from its free atom, and the rest from their solids. Our check against measurements, mostly quoted ones, had only lone atoms in pure metals, with no halogen and only two on a lattice site. It added the interstitials' zero-point energies. For the deepest H's energy against the enthalpy of solution in the bulk, in 14 cases (H), rev-vdW-DF2 was off by a mean 0.11 eV (24% of their mean size), and by 21% in the changes between them, which met our mark. The first figure is 42% in RPBE, 52% in BEEF-vdW and 23% in r²SCAN+rVV10. For the face's state against the deepest, beside the enthalpy of segregation, in 15 cases (C, S, Si and H), rev-vdW-DF2 was off by a mean 0.29 eV (23% of their mean size), and by 56% in the changes between them, which missed our mark. The first figure is 25% in RPBE, 25% in BEEF-vdW and 30% in r²SCAN+rVV10. Those on a lattice site were off by 0.70 eV (50%) and 0.75 eV (79%), against measurements that we had marked beforehand as weak."], "members": [{"member": "Al at 0.0 and 4.1 Å in CoAl(110)", "rev-vdW-DF2": 1.47, "RPBE": 1.48, "BEEF-vdW": 1.47, "r²SCAN+rVV10": 1.64}, {"member": "Al at 0.0 and 4.2 Å in NiAl(110)"}, {"member": "Al at 0.0 and 4.3 Å in RhAl(110)"}, {"member": "Al at 0.0 and 4.4 Å in IrAl(110)"}, {"member": "Al at 0.0 and 4.7 Å in Al(111)", "rev-vdW-DF2": 0.06}, {"member": "Al at 0.0 and 4.7 Å in θ-CuAl₂(001)", "note": "The state at 0.0 Å may be a magnet, as its test with spin gave no usable energy.", "rev-vdW-DF2": 0.04, "RPBE": 0.05, "BEEF-vdW": 0.05, "r²SCAN+rVV10": 0.1}, {"member": "Al at 0.0 and 4.9 Å in Al₃Sc(111)", "BEEF-vdW": 0.6}, {"member": "Al at 0.0 and 5.3 Å in Al₃Ta(110)", "BEEF-vdW": 1.0}, {"member": "Al at 0.0 and 5.4 Å in Al₃Ti(110)", "RPBE": 1.09, "BEEF-vdW": 1.13, "r²SCAN+rVV10": 1.21}, {"member": "Al at 0.0 and 5.5 Å in γ-TiAl(110)", "rev-vdW-DF2": 1.36, "RPBE": 1.33, "BEEF-vdW": 1.37, "r²SCAN+rVV10": 1.49}, {"member": "Al at 0.0 and 5.7 Å in NiAl(100)", "note": "The clean slab may be a magnet, as its test with spin gave no usable energy."}, {"member": "Co at 0.0 and 3.8 Å in CoSi₂(110)", "note": "At 0.0 Å the guest lies 1.0 Å off the site, beside or over the vacancy, rather than in it. The state at 1.9 Å has one of the film's atoms 1.5 Å off its site, so its energy includes that rearrangement. The state at 1.9 Å isn't the lowest that was found. A structure with the guest over 2.4 Å from the site lies 1.32 eV lower, in rev-vdW-DF2 on the structures' mesh, and such structures weren't sought for themselves.", "rev-vdW-DF2": 3.18, "RPBE": 3.11, "BEEF-vdW": 3.12, "r²SCAN+rVV10": 3.24}, {"member": "Co at 0.0 and 4.0 Å in Co(0001)", "note": "At 0.0 Å the guest lies 0.8 Å off the site, beside or over the vacancy, rather than in it."}, {"member": "Co at 0.1 and 4.3 Å in CoSi(100)", "note": "At 0.1 Å the guest lies 0.8 Å off the site, beside or over the vacancy, rather than in it. The clean slab may be a magnet, as its test with spin gave no usable energy.", "rev-vdW-DF2": 2.23, "RPBE": 2.24, "BEEF-vdW": 2.28, "r²SCAN+rVV10": 2.31}, {"member": "Co at 0.2 and 4.1 Å in CoAl(110)", "note": "At 0.2 Å the guest lies 1.2 Å off the site, beside or over the vacancy, rather than in it.", "rev-vdW-DF2": 2.41, "RPBE": 2.31, "BEEF-vdW": 2.39, "r²SCAN+rVV10": 2.54}, {"member": "Cu at 0.0 and 3.7 Å in Cu(110)", "rev-vdW-DF2": -0.08, "RPBE": -0.09, "r²SCAN+rVV10": 0.09}, {"member": "Cu at 0.0 and 4.1 Å in Cu(111)", "rev-vdW-DF2": -0.09, "RPBE": -0.09, "r²SCAN+rVV10": 0.09}, {"member": "Cu at 0.0 and 5.4 Å in Cu(100)", "r²SCAN+rVV10": 0.06}, {"member": "Cu at 1.0 and 3.5 Å in θ-CuAl₂(001)", "rev-vdW-DF2": 1.63, "RPBE": 1.63, "BEEF-vdW": 1.62, "r²SCAN+rVV10": 1.92}, {"member": "Ir at 0.0 and 3.8 Å in Ir(100)"}, {"member": "Ir at 0.0 and 4.4 Å in Ir(111)"}, {"member": "Ir at 0.0 and 4.6 Å in Ir(211)", "BEEF-vdW": -0.5}, {"member": "Ir at 0.3 and 4.4 Å in IrAl(110)", "rev-vdW-DF2": 1.85, "RPBE": 1.86, "BEEF-vdW": 1.94, "r²SCAN+rVV10": 2.04}, {"member": "Ir at 0.6 and 3.5 Å in IrSi(011)", "note": "At 0.6 Å the guest lies 1.1 Å off the site, beside or over the vacancy, rather than in it.", "rev-vdW-DF2": 0.5}, {"member": "Mo at 0.0 and 4.0 Å in Mo(321)", "RPBE": 0.8}, {"member": "Mo at 0.0 and 4.4 Å in Mo(110)"}, {"member": "Mo at 0.0 and 4.6 Å in Mo(100)", "note": "The state at 4.6 Å may be a magnet, as its test with spin gave no usable energy.", "rev-vdW-DF2": 1.25, "RPBE": 1.25, "BEEF-vdW": 1.24, "r²SCAN+rVV10": 1.35}, {"member": "Mo at 0.0 and 5.2 Å in Mo(111)", "rev-vdW-DF2": 1.28, "RPBE": 1.3, "BEEF-vdW": 1.27, "r²SCAN+rVV10": 1.41}, {"member": "Mo at 0.1 and 4.6 Å in tetragonal MoSi₂(110)", "rev-vdW-DF2": 3.05, "RPBE": 3.18, "BEEF-vdW": 3.27, "r²SCAN+rVV10": 3.47}, {"member": "Mo at 1.1 and 5.0 Å in tetragonal MoSi₂(112)", "note": "At 1.1 Å the guest lies 1.1 Å off the site, beside or over the vacancy, rather than in it. The state at 3.1 Å has one of the film's atoms 1.5 Å off its site, so its energy includes that rearrangement.", "rev-vdW-DF2": 2.83, "RPBE": 2.92, "BEEF-vdW": 3.02, "r²SCAN+rVV10": 3.24}, {"member": "Mo at 1.2 and 4.6 Å in hexagonal MoSi₂(10-11)", "note": "At 1.2 Å the guest lies 1.1 Å off the site, beside or over the vacancy, rather than in it. The state at 2.4 Å isn't the lowest that was found. A structure with one of the film's atoms moved by over 1.5 Å lies 0.98 eV lower, in rev-vdW-DF2 on the structures' mesh, and such structures weren't sought for themselves.", "rev-vdW-DF2": 2.56, "RPBE": 2.65, "BEEF-vdW": 2.74, "r²SCAN+rVV10": 2.82}, {"member": "N at 0.0 and 4.8 Å in ε-TaN(10-11)", "note": "At 0.0 Å the guest lies 1.8 Å off the site, beside or over the vacancy, rather than in it. The state at 2.4 Å isn't the lowest that was found. A structure with the guest over 2.4 Å from the site lies 6.06 eV lower, in rev-vdW-DF2 on the structures' mesh, and such structures weren't sought for themselves. The state at 4.8 Å isn't the lowest that was found. A structure with one of the film's atoms moved by over 1.5 Å lies 3.56 eV lower, in rev-vdW-DF2 on the structures' mesh, and such structures weren't sought for themselves.", "rev-vdW-DF2": 10.01, "RPBE": 9.29, "BEEF-vdW": 9.7, "r²SCAN+rVV10": 10.56}, {"member": "Nb at 0.0 and 4.6 Å in Nb(110)"}, {"member": "Nb at 0.7 and 4.1 Å in NbSi₂(10-12)", "rev-vdW-DF2": 2.83, "RPBE": 2.87, "BEEF-vdW": 2.97, "r²SCAN+rVV10": 3.11}, {"member": "Ni at 0.0 and 4.0 Å in Ni(111)", "RPBE": -0.08}, {"member": "Ni at 0.0 and 4.4 Å in δ-Ni₂Si(100)", "note": "The clean slab may be a magnet, as its test with spin gave no usable energy. The state at 0.0 Å may be a magnet, as its test with spin gave no usable energy."}, {"member": "Ni at 0.0 and 5.2 Å in Ni(100)", "r²SCAN+rVV10": 0.06}, {"member": "Ni at 0.1 and 5.0 Å in NiSi(010)", "note": "The state at 0.1 Å isn't the lowest that was found. A structure with one of the film's atoms moved by over 1.5 Å lies 0.14 eV lower, in rev-vdW-DF2 on the structures' mesh, and such structures weren't sought for themselves.", "rev-vdW-DF2": 2.48, "RPBE": 2.46, "BEEF-vdW": 2.45, "r²SCAN+rVV10": 2.71}, {"member": "Ni at 0.2 and 4.2 Å in NiAl(110)", "note": "At 0.2 Å the guest lies 1.2 Å off the site, beside or over the vacancy, rather than in it.", "rev-vdW-DF2": 2.1, "RPBE": 2.03, "BEEF-vdW": 2.08, "r²SCAN+rVV10": 2.19}, {"member": "Ni at 0.3 and 4.0 Å in NiSi(111)", "note": "At 0.3 Å the guest lies 1.1 Å off the site, beside or over the vacancy, rather than in it. The state at 0.5 Å has one of the film's atoms 1.3 Å off its site, so its energy includes that rearrangement. The state at 1.7 Å has one of the film's atoms 1.4 Å off its site, so its energy includes that rearrangement. The state at 1.7 Å isn't the lowest that was found. A structure with one of the film's atoms moved by over 1.5 Å lies 0.32 eV lower, in rev-vdW-DF2 on the structures' mesh, and such structures weren't sought for themselves.", "rev-vdW-DF2": 2.44, "RPBE": 2.42, "BEEF-vdW": 2.41, "r²SCAN+rVV10": 2.69}, {"member": "Ni at 0.7 and 3.8 Å in NiSi₂(111)", "note": "At 0.7 Å the guest lies 1.9 Å off the site, beside or over the vacancy, rather than in it. The state at 3.8 Å isn't the lowest that was found. A structure with one of the film's atoms moved by over 1.5 Å lies 0.97 eV lower, in rev-vdW-DF2 on the structures' mesh, and such structures weren't sought for themselves.", "rev-vdW-DF2": 3.7, "RPBE": 3.69, "BEEF-vdW": 3.62, "r²SCAN+rVV10": 4.43}, {"member": "Ni at 1.4 and 4.3 Å in NiAl(100)", "note": "The clean slab may be a magnet, as its test with spin gave no usable energy.", "rev-vdW-DF2": 2.13, "RPBE": 2.06, "BEEF-vdW": 2.11, "r²SCAN+rVV10": 2.27}, {"member": "Pd at 0.0 and 3.9 Å in Pd(100)", "rev-vdW-DF2": -2.14, "RPBE": -2.12, "BEEF-vdW": -2.16, "r²SCAN+rVV10": -2.13}, {"member": "Pd at 0.0 and 4.5 Å in Pd(111)", "rev-vdW-DF2": -2.17, "RPBE": -2.15, "BEEF-vdW": -2.19, "r²SCAN+rVV10": -2.17}, {"member": "Pt at 0.0 and 4.6 Å in Pt(111)", "rev-vdW-DF2": -2.49, "RPBE": -2.47, "BEEF-vdW": -2.46, "r²SCAN+rVV10": -2.68}, {"member": "Pt at 1.0 and 4.0 Å in PtSi(011)", "note": "At 1.0 Å the guest lies 1.4 Å off the site, beside or over the vacancy, rather than in it.", "rev-vdW-DF2": 1.54, "RPBE": 1.64, "BEEF-vdW": 1.57, "r²SCAN+rVV10": 1.76}, {"member": "Rh at 0.0 and 3.7 Å in Rh(100)"}, {"member": "Rh at 0.0 and 4.3 Å in Rh(111)"}, {"member": "Rh at 0.0 and 4.5 Å in Rh(211)"}, {"member": "Rh at 0.0 and 5.2 Å in Rh(110)"}, {"member": "Rh at 0.2 and 4.3 Å in RhAl(110)", "note": "At 0.2 Å the guest lies 1.0 Å off the site, beside or over the vacancy, rather than in it.", "rev-vdW-DF2": 2.7, "RPBE": 2.67, "BEEF-vdW": 2.73, "r²SCAN+rVV10": 2.9}, {"member": "Rh at 0.5 and 3.3 Å in MnP-type RhSi(011)", "note": "At 0.5 Å the guest lies 1.0 Å off the site, beside or over the vacancy, rather than in it.", "rev-vdW-DF2": 1.65, "RPBE": 1.73, "BEEF-vdW": 1.75, "r²SCAN+rVV10": 1.85}, {"member": "Ru at 0.0 and 3.9 Å in Ru(10-15)"}, {"member": "Ru at 0.0 and 4.2 Å in Ru(0001)"}, {"member": "Ru at 0.0 and 4.4 Å in Ru(10-11)"}, {"member": "Ru at 0.0 and 4.6 Å in Ru(10-10)"}, {"member": "Sc at 0.0 and 4.8 Å in ScSi(010)", "note": "The state at 2.6 Å may be a magnet, as its test with spin gave no usable energy. The state at 4.8 Å may be a magnet, as its test with spin gave no usable energy.", "rev-vdW-DF2": 1.74, "RPBE": 1.66, "BEEF-vdW": 1.74, "r²SCAN+rVV10": 1.84}, {"member": "Sc at 0.2 and 4.9 Å in Al₃Sc(111)", "rev-vdW-DF2": 2.16, "RPBE": 2.03, "BEEF-vdW": 2.14, "r²SCAN+rVV10": 2.26}, {"member": "Si at 0.0 and 3.8 Å in CoSi₂(110)", "rev-vdW-DF2": 1.13, "RPBE": 1.17, "BEEF-vdW": 1.16, "r²SCAN+rVV10": 1.45}, {"member": "Si at 0.0 and 4.1 Å in NbSi₂(10-12)", "rev-vdW-DF2": 1.58, "RPBE": 1.62, "BEEF-vdW": 1.65, "r²SCAN+rVV10": 1.65}, {"member": "Si at 0.0 and 4.2 Å in MnP-type RhSi(011)", "rev-vdW-DF2": 1.49, "RPBE": 1.52, "BEEF-vdW": 1.43, "r²SCAN+rVV10": 1.63}, {"member": "Si at 0.0 and 4.2 Å in TaSi₂(10-12)", "rev-vdW-DF2": 1.52, "RPBE": 1.57, "BEEF-vdW": 1.6, "r²SCAN+rVV10": 1.6}, {"member": "Si at 0.0 and 4.4 Å in C54-TiSi₂(111)", "note": "At 0.0 Å the guest lies 0.8 Å off the site, beside or over the vacancy, rather than in it.", "rev-vdW-DF2": 1.35, "RPBE": 1.35, "BEEF-vdW": 1.42, "r²SCAN+rVV10": 1.38}, {"member": "Si at 0.0 and 4.4 Å in CoSi(100)", "note": "The clean slab may be a magnet, as its test with spin gave no usable energy.", "rev-vdW-DF2": 1.33, "RPBE": 1.39, "BEEF-vdW": 1.39, "r²SCAN+rVV10": 1.51}, {"member": "Si at 0.0 and 4.4 Å in tetragonal MoSi₂(112)", "rev-vdW-DF2": 1.38, "RPBE": 1.47, "BEEF-vdW": 1.48, "r²SCAN+rVV10": 1.44}, {"member": "Si at 0.0 and 4.4 Å in tetragonal WSi₂(112)", "rev-vdW-DF2": 1.42, "RPBE": 1.51, "BEEF-vdW": 1.53, "r²SCAN+rVV10": 1.47}, {"member": "Si at 0.0 and 4.5 Å in IrSi(011)", "note": "The state at 4.5 Å has a whole plane of the film shifted sideways by 0.4 Å, so its energy may depend on the slab's size.", "rev-vdW-DF2": 1.52, "RPBE": 1.58, "BEEF-vdW": 1.64, "r²SCAN+rVV10": 1.76}, {"member": "Si at 0.0 and 4.5 Å in hexagonal MoSi₂(10-11)", "rev-vdW-DF2": 1.26, "RPBE": 1.37, "BEEF-vdW": 1.37, "r²SCAN+rVV10": 1.36}, {"member": "Si at 0.0 and 4.5 Å in tetragonal MoSi₂(110)", "rev-vdW-DF2": 1.45, "RPBE": 1.51, "BEEF-vdW": 1.53, "r²SCAN+rVV10": 1.55}, {"member": "Si at 0.0 and 4.6 Å in C54-TiSi₂(131)", "note": "At 0.0 Å the guest lies 0.8 Å off the site, beside or over the vacancy, rather than in it.", "rev-vdW-DF2": 1.52, "RPBE": 1.54, "BEEF-vdW": 1.59, "r²SCAN+rVV10": 1.6}, {"member": "Si at 0.0 and 4.6 Å in NiSi₂(111)"}, {"member": "Si at 0.0 and 4.9 Å in NiSi(111)", "RPBE": 0.6, "r²SCAN+rVV10": 0.7}, {"member": "Si at 0.0 and 5.0 Å in NiSi(010)"}, {"member": "Si at 0.0 and 5.0 Å in TiSi(210)", "rev-vdW-DF2": 2.65, "RPBE": 2.61, "BEEF-vdW": 2.67, "r²SCAN+rVV10": 2.79}, {"member": "Si at 0.0 and 5.1 Å in PtSi(011)"}, {"member": "Si at 0.0 and 5.1 Å in Ti₅Si₃(0001)", "note": "At 0.0 Å the guest lies 1.1 Å off the site, beside or over the vacancy, rather than in it. The state at 0.0 Å wasn't fully relaxed, and has a force of 0.09 eV/Å. The state at 2.6 Å may be a magnet, as its test with spin gave no usable energy. The state at 5.1 Å may be a magnet, as its test with spin gave no usable energy.", "rev-vdW-DF2": 3.43, "RPBE": 3.33, "BEEF-vdW": 3.41, "r²SCAN+rVV10": 3.55}, {"member": "Si at 0.0 and 5.4 Å in C49-TiSi₂(021)", "note": "The state at 0.0 Å isn't the lowest that was found. A structure with the guest over 2.4 Å from the site lies 0.14 eV lower, in rev-vdW-DF2 on the structures' mesh, and such structures weren't sought for themselves.", "rev-vdW-DF2": 1.28, "RPBE": 1.27, "BEEF-vdW": 1.3, "r²SCAN+rVV10": 1.26}, {"member": "Si at 0.0 and 5.6 Å in ZrSi₂(021)", "note": "The state at 0.0 Å isn't the lowest that was found. A structure with the guest over 2.4 Å from the site lies 0.50 eV lower, in rev-vdW-DF2 on the structures' mesh, and such structures weren't sought for themselves.", "rev-vdW-DF2": 1.48, "RPBE": 1.45, "BEEF-vdW": 1.46, "r²SCAN+rVV10": 1.46}, {"member": "Si at 0.0 and 6.1 Å in CoSi₂(111)", "note": "The state at 1.5 Å isn't the lowest that was found. A structure with the guest over 2.4 Å from the site lies 0.25 eV lower, in rev-vdW-DF2 on the structures' mesh, and such structures weren't sought for themselves.", "rev-vdW-DF2": 1.17, "RPBE": 1.23, "BEEF-vdW": 1.21, "r²SCAN+rVV10": 1.51}, {"member": "Si at 0.4 and 5.4 Å in ScSi(010)", "rev-vdW-DF2": 2.42, "RPBE": 2.29, "BEEF-vdW": 2.39, "r²SCAN+rVV10": 2.48}, {"member": "Si at 0.6 and 3.5 Å in δ-Ni₂Si(100)", "note": "The clean slab may be a magnet, as its test with spin gave no usable energy.", "rev-vdW-DF2": 1.38, "RPBE": 1.37, "BEEF-vdW": 1.32, "r²SCAN+rVV10": 1.62}, {"member": "Ta at 0.0 and 4.6 Å in Ta(110)", "note": "The state at 2.2 Å may be a magnet, as its test with spin gave no usable energy.", "RPBE": 1.02, "r²SCAN+rVV10": 1.09}, {"member": "Ta at 0.6 and 3.7 Å in ε-TaN(10-11)", "rev-vdW-DF2": 1.28, "RPBE": 1.15, "r²SCAN+rVV10": 1.32}, {"member": "Ta at 0.8 and 4.2 Å in TaSi₂(10-12)", "rev-vdW-DF2": 2.75, "RPBE": 2.8, "BEEF-vdW": 2.91, "r²SCAN+rVV10": 3.05}, {"member": "Ta at 1.3 and 4.0 Å in Al₃Ta(110)", "rev-vdW-DF2": 1.61, "RPBE": 1.61, "BEEF-vdW": 1.68, "r²SCAN+rVV10": 1.93}, {"member": "Ti at 0.0 and 4.5 Å in Ti(0001)", "note": "The clean slab is 0.02 eV lower with spin in rev-vdW-DF2, with a moment of 5.1 μB. Every method's energy includes that gain, and the structure wasn't relaxed with it. The state at 4.5 Å is 0.02 eV lower with spin in rev-vdW-DF2, with a moment of 5.0 μB. Every method's energy includes that gain, and the structure wasn't relaxed with it."}, {"member": "Ti at 0.2 and 5.1 Å in Ti₅Si₃(0001)", "rev-vdW-DF2": 1.35, "RPBE": 1.34, "BEEF-vdW": 1.39, "r²SCAN+rVV10": 1.47}, {"member": "Ti at 0.4 and 5.1 Å in TiSi(210)", "rev-vdW-DF2": 2.3, "RPBE": 2.27, "BEEF-vdW": 2.35, "r²SCAN+rVV10": 2.46}, {"member": "Ti at 1.0 and 4.5 Å in C49-TiSi₂(021)", "note": "At 1.0 Å the guest lies 1.1 Å off the site, beside or over the vacancy, rather than in it.", "rev-vdW-DF2": 2.84, "RPBE": 2.81, "BEEF-vdW": 2.92, "r²SCAN+rVV10": 3.03}, {"member": "Ti at 1.0 and 4.7 Å in C54-TiSi₂(111)", "rev-vdW-DF2": 2.77, "RPBE": 2.74, "BEEF-vdW": 2.85, "r²SCAN+rVV10": 2.96}, {"member": "Ti at 1.3 and 4.0 Å in Al₃Ti(110)", "rev-vdW-DF2": 1.49, "RPBE": 1.48, "BEEF-vdW": 1.55, "r²SCAN+rVV10": 1.66}, {"member": "Ti at 1.3 and 4.2 Å in γ-TiAl(110)"}, {"member": "W at 0.0 and 4.4 Å in W(110)", "rev-vdW-DF2": 1.19, "RPBE": 1.23, "BEEF-vdW": 1.26, "r²SCAN+rVV10": 1.34}, {"member": "W at 0.0 and 4.6 Å in W(100)", "rev-vdW-DF2": 1.65, "RPBE": 1.66, "BEEF-vdW": 1.69, "r²SCAN+rVV10": 1.77}, {"member": "W at 1.2 and 5.1 Å in tetragonal WSi₂(112)", "note": "At 1.2 Å the guest lies 1.1 Å off the site, beside or over the vacancy, rather than in it.", "rev-vdW-DF2": 2.17, "RPBE": 2.25, "BEEF-vdW": 2.34, "r²SCAN+rVV10": 2.5}, {"member": "Zr at 1.1 and 4.6 Å in ZrSi₂(021)", "rev-vdW-DF2": 3.03, "RPBE": 2.98, "BEEF-vdW": 3.09, "r²SCAN+rVV10": 3.22}]}, {"quantity": "the energy at the outer site over that at the inner, in eV", "methods_and_checks": ["Plane-wave PAW DFT in VASP 6.6.1, with its usual datasets at 450 eV. rev-vdW-DF2 made the structures, from the proposals of the learned potential PET-MAD. RPBE, BEEF-vdW and r²SCAN+rVV10 are single points on those, with all lengths scaled to each one's own lattice. The face is an ideal one, in a small cell with no other defect, and energies are electronic unless they say otherwise. The outer site is that element's outermost, and the inner one the deepest that was calculated on the same sublattice, each with its depth under the face's outermost atoms. B, C, N, O, P, S, the halogens, Ga, As, In and Sb are counted from their hydrides less H2, H from H2, Mn from its free atom, and the rest from their solids. Our check against measurements, mostly quoted ones, had only lone atoms in pure metals, with no halogen and only two on a lattice site. It added the interstitials' zero-point energies. For the deepest H's energy against the enthalpy of solution in the bulk, in 14 cases (H), rev-vdW-DF2 was off by a mean 0.11 eV (24% of their mean size), and by 21% in the changes between them, which met our mark. The first figure is 42% in RPBE, 52% in BEEF-vdW and 23% in r²SCAN+rVV10. For the face's state against the deepest, beside the enthalpy of segregation, in 15 cases (C, S, Si and H), rev-vdW-DF2 was off by a mean 0.29 eV (23% of their mean size), and by 56% in the changes between them, which missed our mark. The first figure is 25% in RPBE, 25% in BEEF-vdW and 30% in r²SCAN+rVV10. Those on a lattice site were off by 0.70 eV (50%) and 0.75 eV (79%), against measurements that we had marked beforehand as weak."], "members": [{"member": "Al at 0.0 and 4.1 Å in CoAl(110)"}, {"member": "Al at 0.0 and 4.2 Å in NiAl(110)", "rev-vdW-DF2": -0.52, "RPBE": -0.5, "BEEF-vdW": -0.53}, {"member": "Al at 0.0 and 4.3 Å in RhAl(110)", "rev-vdW-DF2": -0.29, "RPBE": -0.29, "BEEF-vdW": -0.31, "r²SCAN+rVV10": -0.27}, {"member": "Al at 0.0 and 4.4 Å in IrAl(110)", "BEEF-vdW": -0.22}, {"member": "Al at 0.0 and 4.7 Å in Al(111)", "rev-vdW-DF2": -0.29, "RPBE": -0.29, "r²SCAN+rVV10": -0.36}, {"member": "Al at 0.0 and 4.7 Å in θ-CuAl₂(001)", "note": "The state at 0.0 Å may be a magnet, as its test with spin gave no usable energy.", "rev-vdW-DF2": -0.3, "RPBE": -0.26, "BEEF-vdW": -0.3, "r²SCAN+rVV10": -0.38}, {"member": "Al at 0.0 and 4.9 Å in Al₃Sc(111)", "RPBE": -0.16, "BEEF-vdW": -0.2}, {"member": "Al at 0.0 and 5.3 Å in Al₃Ta(110)", "BEEF-vdW": -0.71}, {"member": "Al at 0.0 and 5.4 Å in Al₃Ti(110)", "r²SCAN+rVV10": -0.8}, {"member": "Al at 0.0 and 5.5 Å in γ-TiAl(110)", "rev-vdW-DF2": -1.16, "RPBE": -1.12, "BEEF-vdW": -1.17, "r²SCAN+rVV10": -1.25}, {"member": "Al at 0.0 and 5.7 Å in NiAl(100)", "note": "The clean slab may be a magnet, as its test with spin gave no usable energy.", "rev-vdW-DF2": -1.17, "RPBE": -1.17, "BEEF-vdW": -1.2, "r²SCAN+rVV10": -1.37}, {"member": "Co at 0.0 and 3.8 Å in CoSi₂(110)", "note": "At 0.0 Å the guest lies 1.0 Å off the site, beside or over the vacancy, rather than in it. The state at 1.9 Å has one of the film's atoms 1.5 Å off its site, so its energy includes that rearrangement. The state at 1.9 Å isn't the lowest that was found. A structure with the guest over 2.4 Å from the site lies 1.32 eV lower, in rev-vdW-DF2 on the structures' mesh, and such structures weren't sought for themselves.", "rev-vdW-DF2": -2.66, "RPBE": -2.35, "BEEF-vdW": -2.48, "r²SCAN+rVV10": -2.83}, {"member": "Co at 0.0 and 4.0 Å in Co(0001)", "note": "At 0.0 Å the guest lies 0.8 Å off the site, beside or over the vacancy, rather than in it.", "rev-vdW-DF2": -1.29, "BEEF-vdW": -1.11, "r²SCAN+rVV10": -1.4}, {"member": "Co at 0.1 and 4.3 Å in CoSi(100)", "note": "At 0.1 Å the guest lies 0.8 Å off the site, beside or over the vacancy, rather than in it. The clean slab may be a magnet, as its test with spin gave no usable energy.", "rev-vdW-DF2": -2.05, "RPBE": -1.85, "BEEF-vdW": -1.96, "r²SCAN+rVV10": -2.24}, {"member": "Co at 0.2 and 4.1 Å in CoAl(110)", "note": "At 0.2 Å the guest lies 1.2 Å off the site, beside or over the vacancy, rather than in it.", "rev-vdW-DF2": -2.53, "RPBE": -2.29, "BEEF-vdW": -2.36, "r²SCAN+rVV10": -2.72}, {"member": "Cu at 0.0 and 3.7 Å in Cu(110)", "BEEF-vdW": -0.5, "r²SCAN+rVV10": -0.91}, {"member": "Cu at 0.0 and 4.1 Å in Cu(111)", "RPBE": -0.36, "r²SCAN+rVV10": -0.67}, {"member": "Cu at 0.0 and 5.4 Å in Cu(100)", "rev-vdW-DF2": -0.64}, {"member": "Cu at 1.0 and 3.5 Å in θ-CuAl₂(001)"}, {"member": "Ir at 0.0 and 3.8 Å in Ir(100)", "rev-vdW-DF2": -1.12, "RPBE": -0.9, "r²SCAN+rVV10": -1.04}, {"member": "Ir at 0.0 and 4.4 Å in Ir(111)", "rev-vdW-DF2": -1.01, "RPBE": -0.82}, {"member": "Ir at 0.0 and 4.6 Å in Ir(211)", "rev-vdW-DF2": -1.53, "RPBE": -1.23, "BEEF-vdW": -1.32, "r²SCAN+rVV10": -1.44}, {"member": "Ir at 0.3 and 4.4 Å in IrAl(110)", "rev-vdW-DF2": -1.7, "RPBE": -1.52, "BEEF-vdW": -1.56, "r²SCAN+rVV10": -1.74}, {"member": "Ir at 0.6 and 3.5 Å in IrSi(011)", "note": "At 0.6 Å the guest lies 1.1 Å off the site, beside or over the vacancy, rather than in it.", "RPBE": -0.31}, {"member": "Mo at 0.0 and 4.0 Å in Mo(321)", "rev-vdW-DF2": -1.64, "RPBE": -1.45, "BEEF-vdW": -1.52, "r²SCAN+rVV10": -1.68}, {"member": "Mo at 0.0 and 4.4 Å in Mo(110)", "rev-vdW-DF2": -1.26, "RPBE": -1.11, "BEEF-vdW": -1.18, "r²SCAN+rVV10": -1.25}, {"member": "Mo at 0.0 and 4.6 Å in Mo(100)", "note": "The state at 4.6 Å may be a magnet, as its test with spin gave no usable energy.", "rev-vdW-DF2": -2.64, "RPBE": -2.45, "BEEF-vdW": -2.49, "r²SCAN+rVV10": -2.72}, {"member": "Mo at 0.0 and 5.2 Å in Mo(111)", "rev-vdW-DF2": -2.31, "RPBE": -2.09, "BEEF-vdW": -2.14, "r²SCAN+rVV10": -2.4}, {"member": "Mo at 0.1 and 4.6 Å in tetragonal MoSi₂(110)", "rev-vdW-DF2": -2.53, "RPBE": -2.41, "BEEF-vdW": -2.51, "r²SCAN+rVV10": -2.71}, {"member": "Mo at 1.1 and 5.0 Å in tetragonal MoSi₂(112)", "note": "At 1.1 Å the guest lies 1.1 Å off the site, beside or over the vacancy, rather than in it. The state at 3.1 Å has one of the film's atoms 1.5 Å off its site, so its energy includes that rearrangement.", "RPBE": -0.53, "r²SCAN+rVV10": -0.6}, {"member": "Mo at 1.2 and 4.6 Å in hexagonal MoSi₂(10-11)", "note": "At 1.2 Å the guest lies 1.1 Å off the site, beside or over the vacancy, rather than in it. The state at 2.4 Å isn't the lowest that was found. A structure with one of the film's atoms moved by over 1.5 Å lies 0.98 eV lower, in rev-vdW-DF2 on the structures' mesh, and such structures weren't sought for themselves.", "rev-vdW-DF2": -1.43, "RPBE": -1.34, "BEEF-vdW": -1.4, "r²SCAN+rVV10": -1.45}, {"member": "N at 0.0 and 4.8 Å in ε-TaN(10-11)", "note": "At 0.0 Å the guest lies 1.8 Å off the site, beside or over the vacancy, rather than in it. The state at 2.4 Å isn't the lowest that was found. A structure with the guest over 2.4 Å from the site lies 6.06 eV lower, in rev-vdW-DF2 on the structures' mesh, and such structures weren't sought for themselves. The state at 4.8 Å isn't the lowest that was found. A structure with one of the film's atoms moved by over 1.5 Å lies 3.56 eV lower, in rev-vdW-DF2 on the structures' mesh, and such structures weren't sought for themselves.", "rev-vdW-DF2": -8.21, "RPBE": -7.67, "BEEF-vdW": -7.89, "r²SCAN+rVV10": -8.65}, {"member": "Nb at 0.0 and 4.6 Å in Nb(110)", "rev-vdW-DF2": -1.01, "RPBE": -0.93, "BEEF-vdW": -0.96, "r²SCAN+rVV10": -1.03}, {"member": "Nb at 0.7 and 4.1 Å in NbSi₂(10-12)", "rev-vdW-DF2": -1.93, "RPBE": -1.85, "BEEF-vdW": -2.0, "r²SCAN+rVV10": -2.11}, {"member": "Ni at 0.0 and 4.0 Å in Ni(111)", "rev-vdW-DF2": -0.92, "RPBE": -0.7, "r²SCAN+rVV10": -0.9}, {"member": "Ni at 0.0 and 4.4 Å in δ-Ni₂Si(100)", "note": "The clean slab may be a magnet, as its test with spin gave no usable energy. The state at 0.0 Å may be a magnet, as its test with spin gave no usable energy.", "rev-vdW-DF2": -1.45, "RPBE": -1.19, "BEEF-vdW": -1.32, "r²SCAN+rVV10": -1.63}, {"member": "Ni at 0.0 and 5.2 Å in Ni(100)", "rev-vdW-DF2": -1.11, "BEEF-vdW": -0.9, "r²SCAN+rVV10": -1.27}, {"member": "Ni at 0.1 and 5.0 Å in NiSi(010)", "note": "The state at 0.1 Å isn't the lowest that was found. A structure with one of the film's atoms moved by over 1.5 Å lies 0.14 eV lower, in rev-vdW-DF2 on the structures' mesh, and such structures weren't sought for themselves.", "rev-vdW-DF2": -2.43, "RPBE": -2.2, "BEEF-vdW": -2.26, "r²SCAN+rVV10": -2.7}, {"member": "Ni at 0.2 and 4.2 Å in NiAl(110)", "note": "At 0.2 Å the guest lies 1.2 Å off the site, beside or over the vacancy, rather than in it.", "rev-vdW-DF2": -1.75, "RPBE": -1.57, "BEEF-vdW": -1.6, "r²SCAN+rVV10": -1.83}, {"member": "Ni at 0.3 and 4.0 Å in NiSi(111)", "note": "At 0.3 Å the guest lies 1.1 Å off the site, beside or over the vacancy, rather than in it. The state at 0.5 Å has one of the film's atoms 1.3 Å off its site, so its energy includes that rearrangement. The state at 1.7 Å has one of the film's atoms 1.4 Å off its site, so its energy includes that rearrangement. The state at 1.7 Å isn't the lowest that was found. A structure with one of the film's atoms moved by over 1.5 Å lies 0.32 eV lower, in rev-vdW-DF2 on the structures' mesh, and such structures weren't sought for themselves.", "rev-vdW-DF2": -1.84, "RPBE": -1.69, "BEEF-vdW": -1.77, "r²SCAN+rVV10": -2.04}, {"member": "Ni at 0.7 and 3.8 Å in NiSi₂(111)", "note": "At 0.7 Å the guest lies 1.9 Å off the site, beside or over the vacancy, rather than in it. The state at 3.8 Å isn't the lowest that was found. A structure with one of the film's atoms moved by over 1.5 Å lies 0.97 eV lower, in rev-vdW-DF2 on the structures' mesh, and such structures weren't sought for themselves.", "rev-vdW-DF2": -2.13, "RPBE": -1.9, "BEEF-vdW": -1.97, "r²SCAN+rVV10": -2.58}, {"member": "Ni at 1.4 and 4.3 Å in NiAl(100)", "note": "The clean slab may be a magnet, as its test with spin gave no usable energy.", "rev-vdW-DF2": -0.23, "RPBE": -0.23, "BEEF-vdW": -0.23, "r²SCAN+rVV10": -0.16}, {"member": "Pd at 0.0 and 3.9 Å in Pd(100)", "rev-vdW-DF2": -0.02, "RPBE": 0.22, "BEEF-vdW": 0.2, "r²SCAN+rVV10": 0.04}, {"member": "Pd at 0.0 and 4.5 Å in Pd(111)", "rev-vdW-DF2": -0.04, "BEEF-vdW": 0.08, "r²SCAN+rVV10": -0.02}, {"member": "Pt at 0.0 and 4.6 Å in Pt(111)", "rev-vdW-DF2": 0.08, "RPBE": 0.28, "BEEF-vdW": 0.2, "r²SCAN+rVV10": 0.2}, {"member": "Pt at 1.0 and 4.0 Å in PtSi(011)", "note": "At 1.0 Å the guest lies 1.4 Å off the site, beside or over the vacancy, rather than in it.", "rev-vdW-DF2": -0.92, "RPBE": -0.71, "BEEF-vdW": -0.76, "r²SCAN+rVV10": -1.02}, {"member": "Rh at 0.0 and 3.7 Å in Rh(100)", "rev-vdW-DF2": -0.98}, {"member": "Rh at 0.0 and 4.3 Å in Rh(111)"}, {"member": "Rh at 0.0 and 4.5 Å in Rh(211)", "rev-vdW-DF2": -1.27, "RPBE": -0.93, "BEEF-vdW": -0.96, "r²SCAN+rVV10": -1.25}, {"member": "Rh at 0.0 and 5.2 Å in Rh(110)", "rev-vdW-DF2": -1.13, "RPBE": -0.8, "BEEF-vdW": -0.82, "r²SCAN+rVV10": -1.11}, {"member": "Rh at 0.2 and 4.3 Å in RhAl(110)", "note": "At 0.2 Å the guest lies 1.0 Å off the site, beside or over the vacancy, rather than in it.", "rev-vdW-DF2": -1.87, "RPBE": -1.65, "BEEF-vdW": -1.68, "r²SCAN+rVV10": -1.93}, {"member": "Rh at 0.5 and 3.3 Å in MnP-type RhSi(011)", "note": "At 0.5 Å the guest lies 1.0 Å off the site, beside or over the vacancy, rather than in it.", "RPBE": -0.39}, {"member": "Ru at 0.0 and 3.9 Å in Ru(10-15)", "rev-vdW-DF2": -1.95, "RPBE": -1.63, "BEEF-vdW": -1.7, "r²SCAN+rVV10": -1.96}, {"member": "Ru at 0.0 and 4.2 Å in Ru(0001)", "rev-vdW-DF2": -1.73, "RPBE": -1.5, "BEEF-vdW": -1.54, "r²SCAN+rVV10": -1.76}, {"member": "Ru at 0.0 and 4.4 Å in Ru(10-11)", "rev-vdW-DF2": -1.77, "RPBE": -1.51, "BEEF-vdW": -1.55, "r²SCAN+rVV10": -1.79}, {"member": "Ru at 0.0 and 4.6 Å in Ru(10-10)", "rev-vdW-DF2": -1.87, "RPBE": -1.57, "BEEF-vdW": -1.62, "r²SCAN+rVV10": -1.87}, {"member": "Sc at 0.0 and 4.8 Å in ScSi(010)", "note": "The state at 2.6 Å may be a magnet, as its test with spin gave no usable energy. The state at 4.8 Å may be a magnet, as its test with spin gave no usable energy."}, {"member": "Sc at 0.2 and 4.9 Å in Al₃Sc(111)", "RPBE": -0.7, "r²SCAN+rVV10": -0.82}, {"member": "Si at 0.0 and 3.8 Å in CoSi₂(110)", "r²SCAN+rVV10": -1.21}, {"member": "Si at 0.0 and 4.1 Å in NbSi₂(10-12)", "BEEF-vdW": -0.64}, {"member": "Si at 0.0 and 4.2 Å in MnP-type RhSi(011)", "rev-vdW-DF2": -1.19, "RPBE": -1.03, "BEEF-vdW": -1.09, "r²SCAN+rVV10": -1.23}, {"member": "Si at 0.0 and 4.2 Å in TaSi₂(10-12)", "rev-vdW-DF2": -0.6, "RPBE": -0.5}, {"member": "Si at 0.0 and 4.4 Å in C54-TiSi₂(111)", "note": "At 0.0 Å the guest lies 0.8 Å off the site, beside or over the vacancy, rather than in it.", "rev-vdW-DF2": -1.18, "RPBE": -1.01, "BEEF-vdW": -1.14}, {"member": "Si at 0.0 and 4.4 Å in CoSi(100)", "note": "The clean slab may be a magnet, as its test with spin gave no usable energy.", "r²SCAN+rVV10": -0.6}, {"member": "Si at 0.0 and 4.4 Å in tetragonal MoSi₂(112)", "rev-vdW-DF2": -1.74, "RPBE": -1.68, "BEEF-vdW": -1.75, "r²SCAN+rVV10": -1.77}, {"member": "Si at 0.0 and 4.4 Å in tetragonal WSi₂(112)", "rev-vdW-DF2": -1.88, "RPBE": -1.84, "BEEF-vdW": -1.91, "r²SCAN+rVV10": -1.92}, {"member": "Si at 0.0 and 4.5 Å in IrSi(011)", "note": "The state at 4.5 Å has a whole plane of the film shifted sideways by 0.4 Å, so its energy may depend on the slab's size.", "rev-vdW-DF2": -1.23, "RPBE": -1.09, "BEEF-vdW": -1.31, "r²SCAN+rVV10": -1.41}, {"member": "Si at 0.0 and 4.5 Å in hexagonal MoSi₂(10-11)", "rev-vdW-DF2": -1.12, "RPBE": -1.09, "BEEF-vdW": -1.16, "r²SCAN+rVV10": -1.18}, {"member": "Si at 0.0 and 4.5 Å in tetragonal MoSi₂(110)", "rev-vdW-DF2": -1.35, "RPBE": -1.28, "BEEF-vdW": -1.37, "r²SCAN+rVV10": -1.36}, {"member": "Si at 0.0 and 4.6 Å in C54-TiSi₂(131)", "note": "At 0.0 Å the guest lies 0.8 Å off the site, beside or over the vacancy, rather than in it.", "rev-vdW-DF2": -0.91, "RPBE": -0.82, "BEEF-vdW": -0.92}, {"member": "Si at 0.0 and 4.6 Å in NiSi₂(111)", "RPBE": -0.07, "BEEF-vdW": -0.1}, {"member": "Si at 0.0 and 4.9 Å in NiSi(111)", "rev-vdW-DF2": -0.91, "BEEF-vdW": -0.82, "r²SCAN+rVV10": -0.98}, {"member": "Si at 0.0 and 5.0 Å in NiSi(010)", "rev-vdW-DF2": -1.09, "RPBE": -1.02, "r²SCAN+rVV10": -1.17}, {"member": "Si at 0.0 and 5.0 Å in TiSi(210)"}, {"member": "Si at 0.0 and 5.1 Å in PtSi(011)", "rev-vdW-DF2": -0.35, "BEEF-vdW": -0.31, "r²SCAN+rVV10": -0.38}, {"member": "Si at 0.0 and 5.1 Å in Ti₅Si₃(0001)", "note": "At 0.0 Å the guest lies 1.1 Å off the site, beside or over the vacancy, rather than in it. The state at 0.0 Å wasn't fully relaxed, and has a force of 0.09 eV/Å. The state at 2.6 Å may be a magnet, as its test with spin gave no usable energy. The state at 5.1 Å may be a magnet, as its test with spin gave no usable energy.", "rev-vdW-DF2": -1.7, "RPBE": -1.43, "BEEF-vdW": -1.62, "r²SCAN+rVV10": -1.53}, {"member": "Si at 0.0 and 5.4 Å in C49-TiSi₂(021)", "note": "The state at 0.0 Å isn't the lowest that was found. A structure with the guest over 2.4 Å from the site lies 0.14 eV lower, in rev-vdW-DF2 on the structures' mesh, and such structures weren't sought for themselves.", "rev-vdW-DF2": -1.23, "RPBE": -1.11, "BEEF-vdW": -1.2, "r²SCAN+rVV10": -1.17}, {"member": "Si at 0.0 and 5.6 Å in ZrSi₂(021)", "note": "The state at 0.0 Å isn't the lowest that was found. A structure with the guest over 2.4 Å from the site lies 0.50 eV lower, in rev-vdW-DF2 on the structures' mesh, and such structures weren't sought for themselves.", "rev-vdW-DF2": -1.06, "RPBE": -0.9, "r²SCAN+rVV10": -0.94}, {"member": "Si at 0.0 and 6.1 Å in CoSi₂(111)", "note": "The state at 1.5 Å isn't the lowest that was found. A structure with the guest over 2.4 Å from the site lies 0.25 eV lower, in rev-vdW-DF2 on the structures' mesh, and such structures weren't sought for themselves.", "RPBE": -0.71, "r²SCAN+rVV10": -0.94}, {"member": "Si at 0.4 and 5.4 Å in ScSi(010)", "rev-vdW-DF2": -0.64}, {"member": "Si at 0.6 and 3.5 Å in δ-Ni₂Si(100)", "note": "The clean slab may be a magnet, as its test with spin gave no usable energy.", "rev-vdW-DF2": -0.08, "RPBE": -0.01, "BEEF-vdW": -0.05, "r²SCAN+rVV10": -0.02}, {"member": "Ta at 0.0 and 4.6 Å in Ta(110)", "note": "The state at 2.2 Å may be a magnet, as its test with spin gave no usable energy.", "rev-vdW-DF2": -1.17, "BEEF-vdW": -1.14, "r²SCAN+rVV10": -1.2}, {"member": "Ta at 0.6 and 3.7 Å in ε-TaN(10-11)", "rev-vdW-DF2": -1.45, "RPBE": -1.23, "BEEF-vdW": -1.34, "r²SCAN+rVV10": -1.45}, {"member": "Ta at 0.8 and 4.2 Å in TaSi₂(10-12)", "rev-vdW-DF2": -1.86, "RPBE": -1.77, "BEEF-vdW": -1.92, "r²SCAN+rVV10": -2.01}, {"member": "Ta at 1.3 and 4.0 Å in Al₃Ta(110)", "rev-vdW-DF2": -0.5}, {"member": "Ti at 0.0 and 4.5 Å in Ti(0001)", "note": "The clean slab is 0.02 eV lower with spin in rev-vdW-DF2, with a moment of 5.1 μB. Every method's energy includes that gain, and the structure wasn't relaxed with it. The state at 4.5 Å is 0.02 eV lower with spin in rev-vdW-DF2, with a moment of 5.0 μB. Every method's energy includes that gain, and the structure wasn't relaxed with it."}, {"member": "Ti at 0.2 and 5.1 Å in Ti₅Si₃(0001)", "rev-vdW-DF2": -1.13, "RPBE": -1.0, "r²SCAN+rVV10": -1.17}, {"member": "Ti at 0.4 and 5.1 Å in TiSi(210)", "rev-vdW-DF2": -1.51, "RPBE": -1.36, "BEEF-vdW": -1.46, "r²SCAN+rVV10": -1.55}, {"member": "Ti at 1.0 and 4.5 Å in C49-TiSi₂(021)", "note": "At 1.0 Å the guest lies 1.1 Å off the site, beside or over the vacancy, rather than in it.", "rev-vdW-DF2": -1.3, "RPBE": -1.19, "BEEF-vdW": -1.25, "r²SCAN+rVV10": -1.27}, {"member": "Ti at 1.0 and 4.7 Å in C54-TiSi₂(111)", "rev-vdW-DF2": -1.11, "RPBE": -1.03, "BEEF-vdW": -1.09, "r²SCAN+rVV10": -1.13}, {"member": "Ti at 1.3 and 4.0 Å in Al₃Ti(110)", "rev-vdW-DF2": -0.04, "RPBE": 0.04, "BEEF-vdW": -0.01, "r²SCAN+rVV10": 0.04}, {"member": "Ti at 1.3 and 4.2 Å in γ-TiAl(110)", "rev-vdW-DF2": -0.18, "r²SCAN+rVV10": -0.09}, {"member": "W at 0.0 and 4.4 Å in W(110)", "rev-vdW-DF2": -1.45, "RPBE": -1.33, "BEEF-vdW": -1.41, "r²SCAN+rVV10": -1.47}, {"member": "W at 0.0 and 4.6 Å in W(100)", "rev-vdW-DF2": -3.2, "RPBE": -3.03, "BEEF-vdW": -3.11, "r²SCAN+rVV10": -3.33}, {"member": "W at 1.2 and 5.1 Å in tetragonal WSi₂(112)", "note": "At 1.2 Å the guest lies 1.1 Å off the site, beside or over the vacancy, rather than in it.", "r²SCAN+rVV10": -0.52}, {"member": "Zr at 1.1 and 4.6 Å in ZrSi₂(021)", "rev-vdW-DF2": -0.93, "RPBE": -0.82, "BEEF-vdW": -0.9}]}]}